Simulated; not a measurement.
{"formula": "BiScTaO6", "space_group": "P4_2nm", "property": "Bader charges", "method": {"name": "r²SCAN, with Bader's analysis of the density", "program": "our DFT code", "known_error": "In our tests on over 100 crystals, our DFT code's and VASP's mean charges of an element differed by 0.01 e in the median, and by about 0.3 e at most, in perchlorates, where our DFT code's match a calculation with all the electrons."}, "notes": ["A Bader charge is not an oxidation state: in a salt it's usually smaller, and in an alloy it also counts how the atoms share the space.", "Our own script averages the atoms' charges, and gives any maximum of the density on a bond between two like atoms of a non-metal or metalloid to those atoms.", "Electrons between the atoms, as in an electride, count as an atom's unless the density has a maximum there.", "The values leave out spin–orbit coupling."], "caution": "The crystal's structure or ground state is in some doubt; see the notes after the results.", "structure": {"cell": {"a": 4.866, "c": 9.818}, "sites": [["Bi", "2a", 0, 0, 0], ["Sc", "2a", 0, 0, 0.3296], ["Ta", "2a", 0, 0, 0.6664], ["O", "4c", 0.1807, 0.1807, 0.5032], ["O", "4c", 0.1961, 0.1961, 0.811], ["O", "4c", 0.2093, 0.2093, 0.1703]], "relaxed_in": "r²SCAN", "starting_structure": "a calculated one from the Alexandria database"}, "values": {"mean_charges_e": {"Bi": 2.28, "Sc": 2.15, "Ta": 3.03, "O": -1.24}, "mean_basin_volumes_Å3": {"Bi": 15.1, "Sc": 8.5, "Ta": 9.2, "O": 13.9}}, "ground_state": {"method": "r²SCAN", "program": "our DFT code", "energy_above_hull_meV_per_atom": 89, "magnetic_order": "none"}, "notes_on_the_results": {"notes": ["The remaining notes are on the crystal's structure and ground state.", "By the formula's charges, its Bi has a partly filled s shell, so in the real crystal those ions may split into two valences and open a gap. In our tests BaBiO₃, SrBiO₃ and BiO₂ were metals with one Bi site, but had gaps in lower forms with two."]}, "run_times": {"this_property": ["Our DFT code, r²SCAN single point with Bader charges (18 atoms, 384 k-points): 37 s on 4 vCPUs (AMD EPYC)."]}}